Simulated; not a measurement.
{"formula": "C13H10ClN3OS", "space_group": "P-1", "property": "refractive index and optical absorption", "method": {"name": "r²SCAN+rVV10 by independent particles, moved to HSE06's gap, without excitons, local fields, phonons or spin–orbit coupling", "program": "dft", "known_error": "In our tests on three crystals of molecules or rare-gas atoms the refractive index was 6 to 9% too high, partly because their relaxed cells are denser than the measured ones."}, "notes": ["Local fields, which are strong in a molecule or a molecular ion, would lower the index most along its bonds, and can halve the birefringence, though they hardly changed a carbonate's.", "The onsets rest on HSE06's gap, which is too narrow in such crystals, and leave out excitons, which lower a real edge and so take back much of that error, or reverse it. In our two tests, that gap lay 0.3 and 0.4 eV above the measured edge of absorption.", "Coordinates of k are in the reciprocal axes of the conventional cell.", "The remaining notes are on the crystal's structure and ground state.", "In a crystal of molecules, the gap in r²SCAN+rVV10 was typically 35 to 45% narrower than by G₀W₀ in our tests."], "values": {"refractive_index_at_long_wavelengths": 1.84, "electronic_permittivity": 3.38, "refractive_index_at_589_nm": 1.9, "refractive_index_at_589_nm_by_polarisation": {"nearly perpendicular to the ab plane": 1.76, "at 56° from a": 1.91, "at 33° from b": 2.02}, "birefringence_at_long_wavelengths": 0.234, "birefringence_at_589_nm": 0.256, "abbe_number": 18, "onset_of_direct_absorption_at_1_per_μm_eV": 3.8, "onset_above_band_gap_eV": 0.08, "onset_of_direct_absorption_at_10_per_μm_eV": 4.14, "direct_absorption_at_589_nm_per_μm": 0, "efficiency_of_an_ideal_solar_cell_0.5_μm_thick_by_direct_absorption_percent": 0.3}, "structure": {"cell": {"a": 8.338, "b": 9.191, "c": 10.166, "alpha": 97.98, "beta": 112.2, "gamma": 113.33}, "sites": [["C", "2i", 0.0036, 0.0705, 0.3585], ["C", "2i", 0.0455, 0.2021, 0.7767], ["C", "2i", 0.0777, 0.7233, 0.2025], ["C", "2i", 0.1338, 0.635, 0.295], ["C", "2i", 0.1396, 0.7415, 0.0935], ["C", "2i", 0.2458, 0.7533, 0.7224], ["C", "2i", 0.2493, 0.5664, 0.2779], ["C", "2i", 0.2535, 0.6722, 0.0745], ["C", "2i", 0.2901, 0.9017, 0.6887], ["C", "2i", 0.3081, 0.5843, 0.1673], ["C", "2i", 0.3549, 0.6738, 0.7171], ["C", "2i", 0.4395, 0.963, 0.6485], ["C", "2i", 0.5037, 0.7451, 0.6778], ["H", "2i", 0.0883, 0.6224, 0.3817], ["H", "2i", 0.1294, 0.7038, 0.7534], ["H", "2i", 0.2198, 0.0192, 0.3519], ["H", "2i", 0.2764, 0.1215, 0.7595], ["H", "2i", 0.2921, 0.4989, 0.3512], ["H", "2i", 0.3003, 0.688, -0.0108], ["H", "2i", 0.3262, 0.5591, 0.7442], ["H", "2i", 0.397, 0.5304, 0.1521], ["H", "2i", 0.4059, 0.3116, 0.3275], ["H", "2i", 0.4753, 0.0774, 0.6198], ["O", "2i", 0.2269, 0.2844, 0.8356], ["N", "2i", 0.0673, 0.9626, 0.3169], ["N", "2i", 0.1941, 0.9945, 0.7018], ["N", "2i", 0.4553, 0.1138, 0.3563], ["S", "2i", 0.1717, 0.2652, 0.4798], ["Cl", "2i", 0.0774, 0.8579, 0.9827]], "relaxed_in": "r²SCAN+rVV10", "starting_structure": "a measured one from the Crystallography Open Database"}, "ground_state": {"method": "r²SCAN+rVV10", "program": "dft", "energy_above_hull_meV_per_atom": 263, "magnetic_order": "none"}, "notes_on_the_results": {"notes": ["Every transition is moved up by 0.80 eV, which makes the least direct gap 3.73 eV, as in HSE06. That is also its band gap, to within 0.02 eV.", "The transition across r²SCAN+rVV10's least direct gap, at the zone-boundary point k = (−0.5, 0.5, 0.5), is forbidden or nearly so: its Kane energy 2|p|²/m is under 0.01 eV. The first transition at that point whose mean Kane energy is 1 eV or more lies 1.55 eV higher.", "Some polarisation reaches 1 per μm at 3.77 eV, and at 4.22 eV all of them do, a spread of 0.45 eV. The first polarisation lies nearly perpendicular to the bc plane and the last at 41° from b, 87° apart.", "Up to 11 eV, the mean ε₂, smoothed by 0.1 eV, has peaks of 2.4 at 4.3 eV, 3.0 at 5.0 eV, 4.3 at 5.9 eV and 1.8 at 9.7 eV.", "The remaining notes are on the crystal's structure and ground state.", "Its volume ends 7% smaller than in the measured structure from which it began. The calculation leaves out thermal and zero-point expansion."]}, "run_times": {"this_property": ["HSE06 single point with band energies (58 atoms, 18 k-points, bands at 6 k-points): 48 s on 32 vCPUs (Intel Xeon).", "r²SCAN+rVV10 single point with independent-particle optics (58 atoms, 36 k-points, 243 bands, k·p interpolation between the k-points): 89 s on 16 vCPUs (Intel Xeon).", "r²SCAN+rVV10 single point with independent-particle optics (58 atoms, 36 k-points, 1 k-point for the optics, 83 empty bands): 49 s on 16 vCPUs (Intel Xeon).", "Together these used 62 vCPU-minutes."]}}